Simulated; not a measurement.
{"formula": "Rb2SnTe5", "space_group": "I4/mcm", "property": "electric field gradients and quadrupole couplings", "method": {"name": "r²SCAN+rVV10", "program": "dft", "known_error": "In our tests on 74 crystals, 83 quadrupole couplings of various elements lay typically 10% from the measured ones, and within 25% four times in five, though small ones can be far off."}, "notes": ["The gradients are for atoms at rest. Vzz is the tensor's principal value of largest size. A coupling is the size of eQVzz/h, for the isotope's tabulated quadrupole moment Q (Stone, IAEA, INDC(NDS)-0833, 2021). A site's number counts its element's sites in the structure's order.", "Spin–orbit coupling is left out, which can move the gradients at and beside Sn and Te. In our tests it moved some heavy elements' by next to nothing, and Bi's in Bi₂Se₃ by over half.", "The remaining notes are on the crystal's structure and ground state.", "Without spin–orbit coupling, a narrow gap in r²SCAN+rVV10 of a compound of Sb, Te, Hg or Tl can be too wide as well as too narrow."], "structure": {"cell": {"a": 8.676, "c": 15.517}, "sites": [["Rb", "4a", 0, 0, 0.25], ["Rb", "4c", 0, 0, 0], ["Sn", "4b", 0, 0.5, 0.25], ["Te", "4d", 0, 0.5, 0], ["Te", "16l", 0.1769, 0.6769, 0.1369]], "relaxed_in": "r²SCAN+rVV10", "starting_structure": "a calculated one from the Materials Project"}, "values": {"sites": {"Rb1": {"Vzz_1e21_V_per_m2": 3.56, "asymmetry": 0.0, "Vzz_axis": "along c (towards a neighbouring Rb)", "isotope": "87Rb", "quadrupole_coupling_size_MHz": 11.5, "highest_NQR_line_MHz": 5.74}, "Rb2": {"Vzz_1e21_V_per_m2": 2.09, "asymmetry": 0.0, "Vzz_axis": "along c (towards a neighbouring Rb)", "isotope": "87Rb", "quadrupole_coupling_size_MHz": 6.75, "highest_NQR_line_MHz": 3.37}, "Sn": {"Vzz_1e21_V_per_m2": -3.51, "asymmetry": 0.01}, "Te1": {"Vzz_1e21_V_per_m2": -102, "asymmetry": 0.04}, "Te2": {"Vzz_1e21_V_per_m2": -52.5, "asymmetry": 0.47}}}, "ground_state": {"method": "r²SCAN+rVV10", "program": "dft", "energy_above_hull_meV_per_atom": 0, "magnetic_order": "none"}, "notes_on_the_results": {"notes": ["The remaining notes are on the crystal's structure and ground state.", "The crystal's relaxation began in space group I4cm with 16 atoms in the primitive cell, and ended within 0.03 Å of the higher symmetry of space group I4/mcm."]}, "run_times": {"this_property": ["r²SCAN+rVV10 single point with electric field gradients (16 atoms, 75 k-points): 50 s on 4 vCPUs (AMD EPYC)."]}}